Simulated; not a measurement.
{"material": "Sn on AlP(001)", "family": "semiconductors under one contact", "design": {"semiconductor": "AlP", "face": "(001)", "contact": "Sn"}, "name": "Sn on AlP(001)", "semiconductor": "AlP", "semiconductor_face": "(001)", "contact": "Sn", "contact_structure": "white tin", "contact_space_group": "I4_1/amd", "spin": "none, so any magnetic order is left out", "terminating_element": null, "segregated_element": null, "method": "Periodic cells of alternating semiconductor and contact, each with two interfaces and its own orientation of the contact, which takes the strain. The learned potential PET-MAD chose each cell's endings and arrangement. Our DFT code then relaxed all but the semiconductor's middle in r²SCAN (PAW, 480 eV). A barrier joins r²SCAN's Fermi level to the bulk's HSE06 band edges through the electrostatic potential in that middle, with spin–orbit coupling in the valence edge. It and the interface energy are means of the cell's two interfaces. The interface energy is against the bulk semiconductor and the strained contact, whose strain energy is the learned potential's, at the chemical potentials given, which are in the middle of any range that is left free, and against the pure element for any added atoms. That with no reservoir has each cell at the potentials that favour it least, of those that the two crystals allow. A relaxation has settled once its forces are under 0.12 eV/Å and the next step promises under 0.03 eV, or once they are under 0.35 eV/Å and two steps have gained under 0.03 eV.", "check_against_measurements": {"summary": "The calculated electron barriers were compared with 84 published values, for cleanly laid metals and a few silicides on 16 semiconductors, and their difference between two semiconductors under one contact was 0.42 eV off (root mean square), or 0.38 eV without two partly finished cases. Diamond, SiC, GaN and ZnO were then set aside, as their barriers had been 0.6 to 1.2 eV off in separate checks of changing the contact, and on the other eleven it was 0.30 eV off, against 0.58 eV for predicting none, with barriers that were 0.16 eV too low on average, and nearly 0.4 eV on ZnS, ZnTe and CdTe. The difference between two contacts on one III–V crystal was worse than predicting none, and so was that between two nitrides or other such compounds on Si or Ge. On Ge, counting a later comparison, six of the seven contacts that were calculated under 0.35 eV measure 0.49 to 0.60. The ordered alloys, InAs, GaSb, AlSb, AlP, BP, BAs, BeTe, CdSe, the polar faces of CdS, compound contacts on any of these but Si and Ge, hole barriers, interface energies and the effect of changing the face are unchecked.", "properties": {"electron barrier": {"bar": "missed, with an error in a change of 0.42 eV, against a bar of 0.40 and 1.50 for predicting no change, once two partly finished cases are counted", "least_change_taken_as_resolved": "0.45 eV"}}, "failed": {"a barrier's change between two contacts on one III–V crystal": "an error in a change of 0.22 eV, against a bar of 0.40 and 0.17 for predicting no change", "a barrier's change between two nitrides or other such compounds on Si or Ge": "an error in a change of 0.36 eV, against a bar of 0.40 and 0.26 for predicting no change"}}, "notes": ["every interface is clean and at 0 K; the search lets the outer 3 to 4 Å of each crystal mix, which for a reactive metal can take up most or all of the contact, as that may be only 11 Å thick", "the search is short and can miss the lowest arrangement, and the barriers have no image lowering or band bending", "the k-mesh is shifted to leave out the zone's centre, so states at a band's very edge aren't sampled; a negative barrier means that the Fermi level lies in the band, and its size is rough", "VASP supplied the band edges' small steps from the k-mesh to the true extrema, and the spin–orbit shift"], "caution": "Some of these results are doubtful; see the notes after them.", "electron_barrier_eV": 0.56, "hole_barrier_eV": 1.7, "hse06_band_gap_eV": 2.26, "interface_energy_J_per_m2": 0.68, "interface_energy_with_no_reservoir_J_per_m2": 1.08, "values_are": "means over the cells", "cells_without_a_result": 0, "barrier_standard_error_eV": 0.08, "barrier_standard_error_is": "from the 0.14 eV by which such a contact's cells usually scatter", "chemical_potentials_against_the_elements_eV": {"Al": -0.75, "P": -0.75, "Sn": 0.0}, "cells": [{"contact_face": "(110)", "contact_strains_percent": [4.4, -3.8], "area_angstrom2": 119.8, "formula": "Al64P72Sn70", "electron_barrier_eV": 0.58, "hole_barrier_eV": 1.68, "interface_energy_J_per_m2": 0.64, "k_mesh": [4, 2, 1], "largest_force_eV_per_angstrom": 0.094, "relaxation_settled": true, "thickest_mixed_layer_angstrom": 0.0, "contact_atoms": 70, "contact_atoms_over_3.6_angstrom_from_the_semiconductors": 54, "structure_from_the_learned_potential": {"lattice_angstrom": [[3.869, 7.738, 0.0], [-11.608, 7.738, 0.0], [-1.868, -0.842, 40.353]], "species": ["Sn", "Sn", "Sn", "Sn", "Sn", "Sn", "Sn", "Sn", "Sn", "Sn", "Sn", "Sn", "Sn", "Sn", "Sn", "Sn", "Sn", "P", "P", "P", "P", "P", "P", "P", "P", "Al", "Al", "Al", "Al", "Al", "Al", "Al", "Al", "P", "P", "P", "P", "P", "P", "P", "P", "Al", "Al", "Al", "Al", "Al", "Al", "Al", "Al", "P", "P", "P", "P", "P", "P", "P", "P", "Al", "Al", "Al", "Al", "Al", "Al", "Al", "Al", "P", "P", "P", "P", "P", "P", "P", "P", "Al", "Al", "Al", "Al", "Al", "Al", "Al", "Al", "P", "P", "P", "P", "P", "P", "P", "P", "Al", "Al", "Al", "Al", "Al", "Al", "Al", "Al", "P", "P", "P", "P", "P", "P", "P", "P", "Al", "Al", "Al", "Al", "Al", "Al", "Al", "Al", "P", "P", "P", "P", "P", "P", "P", "P", "Al", "Al", "Al", "Al", "Al", "Al", "Al", "Al", "P", "P", "P", "P", "P", "P", "P", "P", "Al", "Al", "Al", "Al", "Al", "Al", "Al", "Al", "P", "P", "P", "P", "P", "P", "P", "P", "Sn", "Sn", "Sn", "Sn", "Sn", "Sn", "Sn", "Sn", "Sn", "Sn", "Sn", "Sn", "Sn", "Sn", "Sn", "Sn", "Sn", "Sn", "Sn", "Sn", "Sn", "Sn", "Sn", "Sn", "Sn", "Sn", "Sn", "Sn", "Sn", "Sn", "Sn", "Sn", "Sn", "Sn", "Sn", "Sn", "Sn", "Sn", "Sn", "Sn", "Sn", "Sn", "Sn", "Sn", "Sn", "Sn", "Sn", "Sn", "Sn", "Sn", "Sn", "Sn", "Sn"], "cartesian_positions_angstrom": [[-2.093, 9.585, -14.495], [-8.821, 9.938, -14.553], [-3.366, 3.529, -14.454], [0.149, 0.683, -14.516], [-7.18, 6.171, -14.424], [-4.611, 7.769, -14.454], [-5.896, 12.228, -13.895], [-0.796, 4.991, -14.476], [1.404, 7.049, -14.162], [-3.588, 11.574, -11.958], [-0.436, 7.736, -11.925], [0.505, 3.941, -11.982], [-8.126, 11.638, -11.947], [-8.115, 7.707, -11.943], [-3.37, 7.685, -11.821], [-4.508, 3.892, -11.828], [-10.991, 7.734, -11.765], [-0.041, 9.681, -10.274], [0.047, 1.998, -10.291], [-3.843, 9.646, -10.241], [-7.734, 9.686, -10.296], [-7.758, 13.542, -10.227], [-3.886, 5.777, -10.202], [-0.0, 5.806, -10.265], [-7.751, 5.777, -10.25], [-1.924, 1.949, -8.951], [-5.807, 9.664, -8.921], [1.912, 5.87, -8.879], [-1.92, 5.736, -8.881], [-5.839, 5.842, -8.869], [-5.802, 13.498, -8.882], [-1.933, 9.662, -8.843], [-9.649, 9.7, -8.88], [-9.678, 7.735, -7.55], [-5.801, 3.882, -7.525], [-1.937, 7.7, -7.532], [1.946, 3.905, -7.536], [1.93, 7.789, -7.534], [-1.927, 3.832, -7.522], [-5.818, 7.762, -7.516], [-5.799, 11.578, -7.524], [-7.735, 11.608, -6.145], [0.004, 0.005, -6.153], [-3.871, 7.738, -6.146], [-3.865, 11.606, -6.143], [-7.756, 7.741, -6.146], [0.014, 3.867, -6.147], [-0.005, 7.742, -6.147], [-3.87, 3.867, -6.144], [-7.738, 13.542, -4.788], [0.0, 1.935, -4.788], [-3.869, 9.673, -4.788], [-7.738, 5.804, -4.788], [-7.738, 9.673, -4.788], [0.0, 5.804, -4.788], [0.0, 9.673, -4.788], [-3.869, 5.804, -4.788], [-5.804, 9.673, -3.42], [-5.804, 13.542, -3.42], [-1.935, 5.804, -3.42], [-1.935, 9.673, -3.42], [-5.804, 5.804, -3.42], [-9.673, 9.673, -3.42], [1.935, 5.804, -3.42], [-1.935, 1.935, -3.42], [-5.804, 11.608, -2.052], [-9.673, 7.738, -2.052], [-1.935, 7.738, -2.052], [-1.935, 11.608, -2.052], [-5.804, 7.738, -2.052], [1.935, 3.869, -2.052], [1.935, 7.738, -2.052], [-1.935, 3.869, -2.052], [-3.869, 7.738, -0.684], [-3.869, 11.608, -0.684], [0.0, 3.869, -0.684], [0.0, 7.738, -0.684], [-3.869, 3.869, -0.684], [-7.738, 7.738, -0.684], [-7.738, 11.608, -0.684], [0.0, 0.0, -0.684], [-3.869, 9.673, 0.684], [-7.738, 5.804, 0.684], [0.0, 5.804, 0.684], [0.0, 9.673, 0.684], [-3.869, 5.804, 0.684], [-7.738, 9.673, 0.684], [-7.738, 13.542, 0.684], [0.0, 1.935, 0.684], [-1.935, 5.804, 2.052], [-1.935, 9.673, 2.052], [-9.673, 9.673, 2.052], [1.935, 5.804, 2.052], [-1.935, 1.935, 2.052], [-5.804, 5.804, 2.052], [-5.804, 9.673, 2.052], [-5.804, 13.542, 2.052], [-1.935, 7.738, 3.42], [-1.935, 11.608, 3.42], [1.935, 3.869, 3.42], [1.935, 7.738, 3.42], [-1.935, 3.869, 3.42], [-5.804, 7.738, 3.42], [-5.804, 11.608, 3.42], [-9.673, 7.738, 3.42], [0.0, 3.869, 4.788], [0.0, 7.738, 4.788], [-7.738, 7.738, 4.788], [-7.738, 11.608, 4.788], [0.0, 0.0, 4.788], [-3.869, 3.869, 4.788], [-3.869, 7.738, 4.788], [-3.869, 11.608, 4.788], [0.006, 5.803, 6.168], [0.003, 9.672, 6.166], [-7.736, 9.668, 6.168], [-7.742, 13.542, 6.165], [-0.006, 1.935, 6.166], [-3.873, 5.807, 6.17], [-3.865, 9.667, 6.166], [-7.748, 5.808, 6.166], [-9.677, 9.665, 7.515], [-1.929, 9.675, 7.52], [-1.93, 5.805, 7.515], [-5.812, 13.54, 7.524], [-5.798, 9.66, 7.523], [-5.815, 5.817, 7.52], [-1.936, 1.933, 7.531], [1.939, 5.802, 7.53], [-5.782, 11.598, 8.895], [-1.964, 11.617, 8.893], [-9.643, 11.593, 8.896], [-1.959, 3.877, 8.901], [-1.89, 7.739, 8.906], [-9.717, 7.736, 8.912], [1.942, 7.735, 8.933], [-5.81, 7.736, 8.925], [-7.696, 11.574, 10.256], [-3.917, 3.903, 10.246], [0.007, 3.858, 10.206], [-3.827, 7.748, 10.235], [-7.788, 7.732, 10.251], [-3.873, 11.609, 10.287], [3.853, 7.707, 10.326], [0.027, 7.763, 10.308], [-7.772, 9.645, 11.632], [-3.848, 5.836, 11.616], [-7.698, 13.471, 11.669], [-0.026, 9.737, 11.648], [0.052, 5.767, 11.603], [-0.027, 1.96, 11.626], [-3.87, 9.652, 11.631], [-7.762, 5.82, 11.64], [1.942, 5.181, 13.249], [-1.942, 2.546, 13.255], [-5.77, 6.314, 13.243], [-5.843, 9.236, 13.28], [-1.876, 5.453, 13.26], [-9.716, 9.991, 13.33], [-5.776, 13.395, 13.394], [-1.956, 9.76, 13.337], [-1.384, 7.628, 15.222], [-10.356, 7.74, 15.309], [-6.243, 4.217, 15.208], [-5.241, 11.243, 15.402], [-0.083, 3.872, 15.844], [2.56, 6.059, 15.949], [-2.829, 1.855, 15.948], [-7.778, 9.13, 15.904], [-3.982, 6.494, 15.97], [-7.603, 11.714, 17.528], [-3.786, 9.13, 17.674], [0.09, 6.353, 17.777], [-10.21, 9.963, 17.774], [-6.349, 7.236, 17.618], [-2.446, 4.607, 17.628], [-5.175, 13.624, 17.762], [-1.232, 10.724, 17.716], [2.666, 8.388, 18.022], [-5.165, 5.396, 19.706], [-1.415, 3.083, 19.996], [-9.082, 8.191, 19.889], [-4.002, 11.692, 19.784], [0.03, 8.814, 19.84], [-7.748, 14.084, 19.85], [-2.71, 7.279, 19.827], [1.301, 4.557, 19.867], [-6.362, 9.648, 19.558], [-9.047, 10.558, 21.983], [-5.189, 7.954, 21.792], [-1.322, 5.484, 21.982], [-0.036, 1.137, 21.99], [-7.752, 6.326, 21.891], [-3.918, 3.667, 21.845], [-6.434, 12.11, 21.734], [-2.655, 9.76, 21.791], [1.357, 6.973, 21.862], [-6.586, 4.439, 24.012], [-2.664, 1.839, 23.846], [-10.217, 6.839, 23.727], [-5.194, 10.352, 23.76], [-1.472, 7.938, 24.042], [-8.996, 13.017, 24.091], [-4.052, 6.231, 23.972], [-0.033, 3.643, 24.143], [-7.9, 9.146, 24.544]]}, "structure_relaxed_in_r2scan": {"lattice_angstrom": [[3.869, 7.738, 0.0], [-11.608, 7.738, 0.0], [-2.228, -0.964, 40.565]], "species": ["Sn", "Sn", "Sn", "Sn", "Sn", "Sn", "Sn", "Sn", "Sn", "Sn", "Sn", "Sn", "Sn", "Sn", "Sn", "Sn", "Sn", "P", "P", "P", "P", "P", "P", "P", "P", "Al", "Al", "Al", "Al", "Al", "Al", "Al", "Al", "P", "P", "P", "P", "P", "P", "P", "P", "Al", "Al", "Al", "Al", "Al", "Al", "Al", "Al", "P", "P", "P", "P", "P", "P", "P", "P", "Al", "Al", "Al", "Al", "Al", "Al", "Al", "Al", "P", "P", "P", "P", "P", "P", "P", "P", "Al", "Al", "Al", "Al", "Al", "Al", "Al", "Al", "P", "P", "P", "P", "P", "P", "P", "P", "Al", "Al", "Al", "Al", "Al", "Al", "Al", "Al", "P", "P", "P", "P", "P", "P", "P", "P", "Al", "Al", "Al", "Al", "Al", "Al", "Al", "Al", "P", "P", "P", "P", "P", "P", "P", "P", "Al", "Al", "Al", "Al", "Al", "Al", "Al", "Al", "P", "P", "P", "P", "P", "P", "P", "P", "Al", "Al", "Al", "Al", "Al", "Al", "Al", "Al", "P", "P", "P", "P", "P", "P", "P", "P", "Sn", "Sn", "Sn", "Sn", "Sn", "Sn", "Sn", "Sn", "Sn", "Sn", "Sn", "Sn", "Sn", "Sn", "Sn", "Sn", "Sn", "Sn", "Sn", "Sn", "Sn", "Sn", "Sn", "Sn", "Sn", "Sn", "Sn", "Sn", "Sn", "Sn", "Sn", "Sn", "Sn", "Sn", "Sn", "Sn", "Sn", "Sn", "Sn", "Sn", "Sn", "Sn", "Sn", "Sn", "Sn", "Sn", "Sn", "Sn", "Sn", "Sn", "Sn", "Sn", "Sn"], "cartesian_positions_angstrom": [[-1.94, 9.458, -14.622], [-8.65, 9.975, -14.636], [-3.332, 3.669, -14.414], [0.143, 0.898, -14.491], [-7.185, 6.167, -14.469], [-4.621, 7.694, -14.485], [-5.887, 12.232, -13.909], [-0.697, 4.986, -14.586], [1.486, 7.04, -14.13], [-3.572, 11.592, -11.949], [-0.464, 7.741, -11.96], [0.463, 3.903, -11.982], [-8.172, 11.65, -11.962], [-8.095, 7.713, -11.939], [-3.4, 7.659, -11.819], [-4.499, 3.877, -11.795], [-11.001, 7.741, -11.776], [-0.048, 9.648, -10.27], [0.03, 1.986, -10.276], [-3.857, 9.642, -10.253], [-7.742, 9.703, -10.302], [-7.755, 13.543, -10.238], [-3.894, 5.766, -10.185], [-0.008, 5.804, -10.285], [-7.748, 5.782, -10.239], [-1.936, 1.935, -8.952], [-5.818, 9.668, -8.936], [1.908, 5.867, -8.906], [-1.914, 5.733, -8.894], [-5.845, 5.836, -8.864], [-5.806, 13.5, -8.892], [-1.948, 9.652, -8.864], [-9.654, 9.698, -8.897], [-9.677, 7.735, -7.55], [-5.811, 3.872, -7.523], [-1.938, 7.696, -7.533], [1.939, 3.906, -7.542], [1.927, 7.775, -7.531], [-1.932, 3.826, -7.522], [-5.818, 7.765, -7.517], [-5.806, 11.579, -7.524], [-7.744, 11.608, -6.16], [0.004, 0.004, -6.167], [-3.872, 7.737, -6.16], [-3.872, 11.605, -6.154], [-7.756, 7.741, -6.158], [0.011, 3.866, -6.161], [-0.007, 7.74, -6.158], [-3.875, 3.866, -6.158], [-7.738, 13.542, -4.788], [0.0, 1.935, -4.788], [-3.869, 9.673, -4.788], [-7.738, 5.804, -4.788], [-7.738, 9.673, -4.788], [0.0, 5.804, -4.788], [0.0, 9.673, -4.788], [-3.869, 5.804, -4.788], [-5.804, 9.673, -3.42], [-5.804, 13.542, -3.42], [-1.935, 5.804, -3.42], [-1.935, 9.673, -3.42], [-5.804, 5.804, -3.42], [-9.673, 9.673, -3.42], [1.935, 5.804, -3.42], [-1.935, 1.935, -3.42], [-5.804, 11.608, -2.052], [-9.673, 7.738, -2.052], [-1.935, 7.738, -2.052], [-1.935, 11.608, -2.052], [-5.804, 7.738, -2.052], [1.935, 3.869, -2.052], [1.935, 7.738, -2.052], [-1.935, 3.869, -2.052], [-3.869, 7.738, -0.684], [-3.869, 11.608, -0.684], [0.0, 3.869, -0.684], [0.0, 7.738, -0.684], [-3.869, 3.869, -0.684], [-7.738, 7.738, -0.684], [-7.738, 11.608, -0.684], [0.0, 0.0, -0.684], [-3.869, 9.673, 0.684], [-7.738, 5.804, 0.684], [0.0, 5.804, 0.684], [0.0, 9.673, 0.684], [-3.869, 5.804, 0.684], [-7.738, 9.673, 0.684], [-7.738, 13.542, 0.684], [0.0, 1.935, 0.684], [-1.935, 5.804, 2.052], [-1.935, 9.673, 2.052], [-9.673, 9.673, 2.052], [1.935, 5.804, 2.052], [-1.935, 1.935, 2.052], [-5.804, 5.804, 2.052], [-5.804, 9.673, 2.052], [-5.804, 13.542, 2.052], [-1.935, 7.738, 3.42], [-1.935, 11.608, 3.42], [1.935, 3.869, 3.42], [1.935, 7.738, 3.42], [-1.935, 3.869, 3.42], [-5.804, 7.738, 3.42], [-5.804, 11.608, 3.42], [-9.673, 7.738, 3.42], [0.0, 3.869, 4.788], [0.0, 7.738, 4.788], [-7.738, 7.738, 4.788], [-7.738, 11.608, 4.788], [0.0, 0.0, 4.788], [-3.869, 3.869, 4.788], [-3.869, 7.738, 4.788], [-3.869, 11.608, 4.788], [0.019, 5.8, 6.156], [0.015, 9.669, 6.157], [-7.728, 9.667, 6.156], [-7.73, 13.541, 6.156], [0.005, 1.933, 6.159], [-3.866, 5.805, 6.156], [-3.861, 9.666, 6.156], [-7.74, 5.806, 6.154], [-9.663, 9.657, 7.52], [-1.921, 9.662, 7.516], [-1.92, 5.793, 7.509], [-5.8, 13.533, 7.53], [-5.793, 9.654, 7.526], [-5.806, 5.813, 7.518], [-1.924, 1.921, 7.535], [1.953, 5.789, 7.531], [-5.767, 11.59, 8.889], [-1.952, 11.606, 8.865], [-9.618, 11.584, 8.886], [-1.94, 3.867, 8.883], [-1.88, 7.721, 8.883], [-9.694, 7.728, 8.903], [1.963, 7.719, 8.917], [-5.806, 7.73, 8.912], [-7.676, 11.563, 10.27], [-3.905, 3.884, 10.224], [0.028, 3.844, 10.198], [-3.82, 7.729, 10.219], [-7.771, 7.725, 10.268], [-3.849, 11.605, 10.282], [3.875, 7.693, 10.321], [0.04, 7.723, 10.289], [-7.733, 9.639, 11.644], [-3.849, 5.813, 11.58], [-7.675, 13.466, 11.662], [-0.007, 9.703, 11.584], [0.075, 5.739, 11.594], [0.017, 1.947, 11.601], [-3.842, 9.634, 11.595], [-7.72, 5.807, 11.637], [1.967, 5.226, 13.265], [-1.93, 2.456, 13.192], [-5.732, 6.301, 13.256], [-5.769, 9.262, 13.286], [-1.886, 5.369, 13.201], [-9.685, 10.014, 13.328], [-5.739, 13.378, 13.38], [-1.917, 9.664, 13.288], [-1.177, 7.507, 15.096], [-10.208, 7.738, 15.311], [-6.185, 4.131, 15.115], [-5.178, 11.312, 15.453], [-0.24, 3.91, 15.882], [2.488, 6.572, 15.81], [-2.707, 1.663, 15.912], [-7.674, 9.349, 15.948], [-3.87, 6.913, 15.973], [-7.8, 12.047, 17.646], [-3.742, 9.294, 17.909], [0.156, 6.34, 17.938], [-10.159, 9.992, 17.659], [-6.342, 7.26, 17.553], [-2.505, 4.857, 17.68], [-5.16, 13.647, 17.82], [-1.131, 10.861, 17.667], [2.734, 8.639, 18.375], [-5.252, 5.526, 19.781], [-1.402, 3.348, 20.068], [-9.084, 8.277, 19.993], [-4.027, 11.808, 19.979], [0.007, 8.858, 19.954], [-7.632, 14.173, 20.013], [-2.642, 7.235, 19.803], [1.458, 4.507, 19.878], [-6.381, 9.715, 19.473], [-9.208, 10.563, 22.208], [-5.31, 8.0, 21.824], [-1.478, 5.623, 22.267], [-0.238, 1.226, 22.151], [-7.951, 6.422, 22.142], [-3.984, 3.631, 21.768], [-6.519, 11.993, 21.768], [-2.726, 9.732, 21.927], [1.326, 6.842, 21.867], [-6.676, 4.429, 24.08], [-2.731, 1.91, 23.889], [-10.405, 6.842, 23.861], [-5.382, 10.366, 24.014], [-1.527, 8.02, 24.309], [-9.184, 13.111, 24.375], [-4.108, 6.153, 23.958], [-0.025, 3.649, 24.272], [-8.043, 9.066, 24.732]]}}, {"contact_face": "(100)", "contact_strains_percent": [0.7, -4.8], "area_angstrom2": 89.8, "formula": "Al48P54Sn47", "electron_barrier_eV": 0.63, "hole_barrier_eV": 1.63, "interface_energy_J_per_m2": 0.73, "k_mesh": [4, 4, 1], "largest_force_eV_per_angstrom": 0.089, "relaxation_settled": true, "thickest_mixed_layer_angstrom": 0.0, "contact_atoms": 47, "contact_atoms_over_3.6_angstrom_from_the_semiconductors": 35, "structure_from_the_learned_potential": {"lattice_angstrom": [[3.869, 7.738, 0.0], [-7.738, 7.738, 0.0], [5.746, -0.111, 38.779]], "species": ["Sn", "Sn", "Sn", "Sn", "Sn", "Sn", "P", "P", "P", "P", "P", "P", "Al", "Al", "Al", "Al", "Al", "Al", "P", "P", "P", "P", "P", "P", "Al", "Al", "Al", "Al", "Al", "Al", "P", "P", "P", "P", "P", "P", "Al", "Al", "Al", "Al", "Al", "Al", "P", "P", "P", "P", "P", "P", "Al", "Al", "Al", "Al", "Al", "Al", "P", "P", "P", "P", "P", "P", "Al", "Al", "Al", "Al", "Al", "Al", "P", "P", "P", "P", "P", "P", "Al", "Al", "Al", "Al", "Al", "Al", "P", "P", "P", "P", "P", "P", "Al", "Al", "Al", "Al", "Al", "Al", "P", "P", "P", "P", "P", "P", "Al", "Al", "Al", "Al", "Al", "Al", "P", "P", "P", "P", "P", "P", "Sn", "Sn", "Sn", "Sn", "Sn", "Sn", "Sn", "Sn", "Sn", "Sn", "Sn", "Sn", "Sn", "Sn", "Sn", "Sn", "Sn", "Sn", "Sn", "Sn", "Sn", "Sn", "Sn", "Sn", "Sn", "Sn", "Sn", "Sn", "Sn", "Sn", "Sn", "Sn", "Sn", "Sn", "Sn", "Sn", "Sn", "Sn", "Sn", "Sn", "Sn"], "cartesian_positions_angstrom": [[-0.726, 7.742, -11.938], [-0.789, 11.604, -11.805], [-3.868, 11.63, -11.891], [0.724, 3.881, -11.955], [-6.95, 7.747, -11.777], [-3.893, 7.707, -11.83], [0.0, 5.808, -10.349], [-0.054, 9.649, -10.309], [0.059, 1.977, -10.306], [-3.89, 5.736, -10.202], [-3.864, 9.683, -10.176], [-3.848, 13.59, -10.218], [-1.898, 5.725, -8.92], [-1.933, 1.934, -8.988], [-1.916, 9.656, -8.847], [1.905, 5.884, -8.926], [-5.814, 9.699, -8.845], [-1.94, 13.539, -8.818], [-1.925, 3.823, -7.548], [1.927, 7.786, -7.552], [-1.929, 7.683, -7.547], [-1.934, 11.59, -7.49], [1.935, 3.932, -7.547], [-5.806, 7.755, -7.496], [-0.011, 0.004, -6.146], [0.008, 3.869, -6.154], [-0.004, 7.74, -6.154], [0.013, 11.604, -6.145], [-3.857, 7.735, -6.146], [-3.881, 11.612, -6.143], [0.0, 1.935, -4.788], [0.0, 5.804, -4.788], [0.0, 9.673, -4.788], [-3.869, 5.804, -4.788], [-3.869, 9.673, -4.788], [-3.869, 13.542, -4.788], [-5.804, 5.804, -3.42], [-5.804, 9.673, -3.42], [1.935, 5.804, -3.42], [1.935, 9.673, -3.42], [-1.935, 5.804, -3.42], [-1.935, 9.673, -3.42], [-5.804, 7.738, -2.052], [-5.804, 11.608, -2.052], [1.935, 7.738, -2.052], [-1.935, 3.869, -2.052], [-1.935, 7.738, -2.052], [-1.935, 11.608, -2.052], [0.0, 11.608, -0.684], [-3.869, 7.738, -0.684], [-3.869, 11.608, -0.684], [0.0, 0.0, -0.684], [0.0, 3.869, -0.684], [0.0, 7.738, -0.684], [-3.869, 5.804, 0.684], [-3.869, 9.673, 0.684], [-3.869, 13.542, 0.684], [0.0, 1.935, 0.684], [0.0, 5.804, 0.684], [0.0, 9.673, 0.684], [1.935, 9.673, 2.052], [-1.935, 5.804, 2.052], [-1.935, 9.673, 2.052], [-1.935, 13.542, 2.052], [-5.804, 9.673, 2.052], [1.935, 5.804, 2.052], [-1.935, 3.869, 3.42], [-1.935, 7.738, 3.42], [-1.935, 11.608, 3.42], [-5.804, 7.738, 3.42], [-5.804, 11.608, 3.42], [1.935, 7.738, 3.42], [0.0, 0.0, 4.788], [0.0, 3.869, 4.788], [0.0, 7.738, 4.788], [-3.869, 3.869, 4.788], [-3.869, 7.738, 4.788], [-3.869, 11.608, 4.788], [0.002, 1.941, 6.166], [-0.005, 5.796, 6.163], [-0.004, 9.679, 6.166], [-3.867, 5.797, 6.166], [-3.865, 9.68, 6.164], [-3.871, 13.535, 6.166], [-5.798, 9.678, 7.52], [1.928, 5.794, 7.519], [-1.936, 1.955, 7.521], [-1.934, 13.518, 7.522], [-1.936, 9.679, 7.53], [-1.934, 5.793, 7.529], [1.926, 7.745, 8.863], [-5.797, 7.726, 8.864], [-1.936, 7.736, 8.889], [-5.803, 11.605, 8.928], [-1.922, 11.597, 8.949], [-1.946, 3.873, 8.949], [3.868, 7.732, 10.192], [-3.876, 7.696, 10.23], [0.006, 7.772, 10.229], [0.004, 3.874, 10.297], [-3.871, 11.593, 10.298], [0.001, 11.602, 10.346], [0.01, 5.865, 11.601], [-3.843, 13.574, 11.597], [-0.034, 1.89, 11.592], [-3.878, 9.602, 11.603], [-3.875, 5.816, 11.697], [-0.002, 9.65, 11.7], [-5.83, 9.201, 13.21], [1.955, 6.254, 13.224], [-1.889, 6.23, 13.327], [-5.83, 6.154, 13.376], [-1.982, 9.253, 13.343], [1.958, 9.318, 13.374], [1.925, 3.845, 14.903], [-1.075, 3.97, 15.094], [-2.805, 11.521, 15.134], [0.04, 8.117, 15.784], [-3.903, 7.242, 15.829], [1.353, 6.722, 17.973], [0.461, 10.074, 17.952], [-4.247, 5.189, 17.925], [-5.184, 8.548, 18.087], [-5.783, 11.491, 17.912], [-1.94, 7.805, 17.988], [-2.713, 10.82, 18.03], [-3.414, 13.93, 17.872], [-0.411, 1.611, 18.027], [-1.141, 4.703, 17.986], [-0.319, 1.431, 20.972], [-1.146, 4.514, 21.015], [-1.874, 7.619, 20.98], [-2.668, 10.735, 21.108], [-3.452, 13.786, 20.845], [0.382, 10.091, 20.967], [-4.235, 5.518, 20.889], [-4.989, 8.564, 21.063], [1.932, 3.923, 21.041], [1.183, 7.024, 20.918], [-5.718, 11.383, 24.16], [1.285, 6.81, 23.994], [0.409, 9.859, 23.923], [-4.207, 5.273, 23.813], [-5.099, 8.222, 24.309], [-1.191, 4.766, 23.995], [-2.039, 7.853, 24.188], [-2.694, 10.979, 24.233], [-3.486, 13.94, 23.747], [-0.403, 1.65, 23.876]]}, "structure_relaxed_in_r2scan": {"lattice_angstrom": [[3.869, 7.738, 0.0], [-7.738, 7.738, 0.0], [5.632, -0.205, 38.899]], "species": ["Sn", "Sn", "Sn", "Sn", "Sn", "Sn", "P", "P", "P", "P", "P", "P", "Al", "Al", "Al", "Al", "Al", "Al", "P", "P", "P", "P", "P", "P", "Al", "Al", "Al", "Al", "Al", "Al", "P", "P", "P", "P", "P", "P", "Al", "Al", "Al", "Al", "Al", "Al", "P", "P", "P", "P", "P", "P", "Al", "Al", "Al", "Al", "Al", "Al", "P", "P", "P", "P", "P", "P", "Al", "Al", "Al", "Al", "Al", "Al", "P", "P", "P", "P", "P", "P", "Al", "Al", "Al", "Al", "Al", "Al", "P", "P", "P", "P", "P", "P", "Al", "Al", "Al", "Al", "Al", "Al", "P", "P", "P", "P", "P", "P", "Al", "Al", "Al", "Al", "Al", "Al", "P", "P", "P", "P", "P", "P", "Sn", "Sn", "Sn", "Sn", "Sn", "Sn", "Sn", "Sn", "Sn", "Sn", "Sn", "Sn", "Sn", "Sn", "Sn", "Sn", "Sn", "Sn", "Sn", "Sn", "Sn", "Sn", "Sn", "Sn", "Sn", "Sn", "Sn", "Sn", "Sn", "Sn", "Sn", "Sn", "Sn", "Sn", "Sn", "Sn", "Sn", "Sn", "Sn", "Sn", "Sn"], "cartesian_positions_angstrom": [[-0.734, 7.738, -11.964], [-0.74, 11.58, -11.809], [-3.828, 11.586, -11.928], [0.73, 3.911, -11.924], [-6.983, 7.761, -11.763], [-3.961, 7.713, -11.801], [-0.008, 5.831, -10.342], [-0.038, 9.63, -10.3], [0.038, 1.986, -10.295], [-3.882, 5.721, -10.206], [-3.865, 9.686, -10.154], [-3.857, 13.57, -10.248], [-1.899, 5.732, -8.922], [-1.936, 1.932, -8.976], [-1.908, 9.645, -8.856], [1.908, 5.88, -8.942], [-5.825, 9.701, -8.855], [-1.946, 13.535, -8.851], [-1.927, 3.827, -7.541], [1.932, 7.776, -7.544], [-1.93, 7.682, -7.537], [-1.935, 11.591, -7.501], [1.931, 3.931, -7.544], [-5.808, 7.749, -7.508], [-0.007, 0.002, -6.157], [0.007, 3.87, -6.164], [-0.003, 7.737, -6.163], [0.008, 11.606, -6.157], [-3.862, 7.735, -6.159], [-3.881, 11.611, -6.157], [0.0, 1.935, -4.788], [0.0, 5.804, -4.788], [0.0, 9.673, -4.788], [-3.869, 5.804, -4.788], [-3.869, 9.673, -4.788], [-3.869, 13.542, -4.788], [-5.804, 5.804, -3.42], [-5.804, 9.673, -3.42], [1.935, 5.804, -3.42], [1.935, 9.673, -3.42], [-1.935, 5.804, -3.42], [-1.935, 9.673, -3.42], [-5.804, 7.738, -2.052], [-5.804, 11.608, -2.052], [1.935, 7.738, -2.052], [-1.935, 3.869, -2.052], [-1.935, 7.738, -2.052], [-1.935, 11.608, -2.052], [0.0, 11.608, -0.684], [-3.869, 7.738, -0.684], [-3.869, 11.608, -0.684], [0.0, 0.0, -0.684], [0.0, 3.869, -0.684], [0.0, 7.738, -0.684], [-3.869, 5.804, 0.684], [-3.869, 9.673, 0.684], [-3.869, 13.542, 0.684], [0.0, 1.935, 0.684], [0.0, 5.804, 0.684], [0.0, 9.673, 0.684], [1.935, 9.673, 2.052], [-1.935, 5.804, 2.052], [-1.935, 9.673, 2.052], [-1.935, 13.542, 2.052], [-5.804, 9.673, 2.052], [1.935, 5.804, 2.052], [-1.935, 3.869, 3.42], [-1.935, 7.738, 3.42], [-1.935, 11.608, 3.42], [-5.804, 7.738, 3.42], [-5.804, 11.608, 3.42], [1.935, 7.738, 3.42], [0.0, 0.0, 4.788], [0.0, 3.869, 4.788], [0.0, 7.738, 4.788], [-3.869, 3.869, 4.788], [-3.869, 7.738, 4.788], [-3.869, 11.608, 4.788], [-0.003, 1.94, 6.159], [-0.008, 5.798, 6.157], [-0.004, 9.678, 6.159], [-3.869, 5.799, 6.16], [-3.867, 9.678, 6.159], [-3.872, 13.536, 6.159], [-5.803, 9.678, 7.525], [1.926, 5.799, 7.524], [-1.939, 1.957, 7.528], [-1.936, 13.52, 7.528], [-1.936, 9.681, 7.537], [-1.936, 5.795, 7.537], [1.922, 7.75, 8.862], [-5.805, 7.726, 8.863], [-1.936, 7.738, 8.888], [-5.813, 11.608, 8.911], [-1.927, 11.602, 8.938], [-1.947, 3.875, 8.939], [3.86, 7.736, 10.21], [-3.881, 7.701, 10.239], [0.004, 7.774, 10.247], [-0.001, 3.878, 10.302], [-3.883, 11.599, 10.289], [-0.002, 11.61, 10.343], [0.009, 5.859, 11.601], [-3.861, 13.566, 11.591], [-0.034, 1.902, 11.599], [-3.895, 9.621, 11.584], [-3.871, 5.82, 11.691], [-0.0, 9.662, 11.696], [-5.829, 9.199, 13.224], [1.946, 6.247, 13.246], [-1.89, 6.265, 13.322], [-5.835, 6.15, 13.353], [-1.995, 9.25, 13.304], [1.948, 9.321, 13.38], [1.89, 3.842, 14.895], [-1.112, 3.966, 15.078], [-2.829, 11.521, 15.065], [0.07, 7.981, 15.669], [-4.009, 7.27, 15.809], [1.462, 6.81, 17.911], [0.461, 10.013, 17.894], [-4.17, 5.163, 17.908], [-5.233, 8.548, 18.098], [-5.736, 11.516, 17.888], [-1.948, 7.85, 17.926], [-2.68, 10.885, 17.975], [-3.348, 13.934, 17.774], [-0.442, 1.666, 17.922], [-1.09, 4.728, 17.969], [-0.318, 1.398, 20.918], [-1.118, 4.471, 21.036], [-1.846, 7.593, 20.912], [-2.66, 10.68, 21.148], [-3.398, 13.797, 20.836], [0.387, 10.129, 20.963], [-4.207, 5.56, 20.914], [-5.015, 8.596, 21.149], [1.945, 3.993, 21.04], [1.21, 7.083, 20.925], [-5.758, 11.338, 24.295], [1.269, 6.85, 24.098], [0.419, 9.856, 23.953], [-4.164, 5.213, 23.88], [-5.077, 8.194, 24.424], [-1.095, 4.822, 23.987], [-2.015, 7.851, 24.301], [-2.711, 10.988, 24.27], [-3.508, 13.99, 23.811], [-0.408, 1.663, 23.871]]}}, {"contact_face": "(100)", "contact_strains_percent": [4.0, -4.0], "area_angstrom2": 74.9, "formula": "Al40P45Sn40", "electron_barrier_eV": 0.48, "hole_barrier_eV": 1.77, "interface_energy_J_per_m2": 0.66, "rough_electron_barriers_at_the_semiconductors_upper_and_lower_faces_from_the_field_in_its_middle_eV": [0.63, 0.34], "k_mesh": [4, 4, 1], "largest_force_eV_per_angstrom": 0.078, "relaxation_settled": true, "thickest_mixed_layer_angstrom": 0.0, "contact_atoms": 40, "contact_atoms_over_3.6_angstrom_from_the_semiconductors": 30, "structure_from_the_learned_potential": {"lattice_angstrom": [[3.869, 7.738, 0.0], [-7.738, 3.869, 0.0], [-1.08, -1.31, 40.561]], "species": ["Sn", "Sn", "Sn", "Sn", "Sn", "Sn", "Sn", "Sn", "Sn", "Sn", "Sn", "Sn", "Sn", "Sn", "Sn", "Sn", "Sn", "P", "P", "P", "P", "P", "Al", "Al", "Al", "Al", "Al", "P", "P", "P", "P", "P", "Al", "Al", "Al", "Al", "Al", "P", "P", "P", "P", "P", "Al", "Al", "Al", "Al", "Al", "P", "P", "P", "P", "P", "Al", "Al", "Al", "Al", "Al", "P", "P", "P", "P", "P", "Al", "Al", "Al", "Al", "Al", "P", "P", "P", "P", "P", "Al", "Al", "Al", "Al", "Al", "P", "P", "P", "P", "P", "Al", "Al", "Al", "Al", "Al", "P", "P", "P", "P", "P", "Al", "Al", "Al", "Al", "Al", "P", "P", "P", "P", "P", "Sn", "Sn", "Sn", "Sn", "Sn", "Sn", "Sn", "Sn", "Sn", "Sn", "Sn", "Sn", "Sn", "Sn", "Sn", "Sn", "Sn", "Sn", "Sn", "Sn", "Sn", "Sn", "Sn"], "cartesian_positions_angstrom": [[-4.861, 9.257, -17.316], [-0.085, 4.465, -17.372], [-0.96, 7.397, -17.466], [-2.965, 3.45, -17.181], [-3.8, 6.41, -17.158], [0.586, 1.501, -17.327], [-1.98, 10.262, -17.136], [1.789, 8.19, -16.549], [-5.536, 5.763, -14.974], [-5.406, 3.154, -13.813], [1.702, 7.335, -13.734], [1.864, 4.397, -13.643], [-7.604, 3.838, -12.005], [-0.533, 7.774, -11.914], [-3.359, 3.845, -11.897], [-3.54, 7.798, -11.887], [-0.373, 3.916, -11.839], [0.002, 1.905, -10.303], [-3.847, 5.805, -10.285], [0.022, 9.666, -10.254], [-3.847, 9.721, -10.227], [-0.072, 5.86, -10.22], [-5.796, 5.807, -8.926], [1.916, 5.811, -8.904], [-1.919, 1.862, -8.884], [-1.912, 9.727, -8.861], [-1.966, 5.814, -8.831], [1.93, 3.868, -7.562], [-1.938, 3.835, -7.545], [-5.794, 3.909, -7.518], [-1.94, 7.769, -7.518], [1.938, 7.709, -7.505], [-0.007, 7.739, -6.135], [-3.858, 3.868, -6.14], [-3.878, 7.744, -6.147], [0.008, 0.0, -6.135], [-0.002, 3.865, -6.154], [0.0, 9.673, -4.788], [-3.869, 5.804, -4.788], [-3.869, 9.673, -4.788], [0.0, 1.935, -4.788], [0.0, 5.804, -4.788], [1.935, 5.804, -3.42], [-1.935, 1.935, -3.42], [-1.935, 5.804, -3.42], [-1.935, 9.673, -3.42], [-5.804, 5.804, -3.42], [1.935, 7.738, -2.052], [-1.935, 3.869, -2.052], [-1.935, 7.738, -2.052], [-5.804, 3.869, -2.052], [1.935, 3.869, -2.052], [-3.869, 7.738, -0.684], [0.0, 0.0, -0.684], [0.0, 3.869, -0.684], [0.0, 7.738, -0.684], [-3.869, 3.869, -0.684], [-3.869, 9.673, 0.684], [0.0, 1.935, 0.684], [0.0, 5.804, 0.684], [-3.869, 1.935, 0.684], [-3.869, 5.804, 0.684], [-1.935, 5.804, 2.052], [-1.935, 9.673, 2.052], [-5.804, 5.804, 2.052], [1.935, 5.804, 2.052], [-1.935, 1.935, 2.052], [-1.935, 7.738, 3.42], [-5.804, 3.869, 3.42], [1.935, 3.869, 3.42], [1.935, 7.738, 3.42], [-1.935, 3.869, 3.42], [0.0, 3.869, 4.788], [0.0, 7.738, 4.788], [-3.869, 3.869, 4.788], [-3.869, 7.738, 4.788], [0.0, 0.0, 4.788], [0.005, 5.801, 6.162], [-3.87, 1.934, 6.165], [-3.874, 5.806, 6.164], [-3.858, 9.673, 6.164], [-0.011, 1.933, 6.163], [-5.815, 5.802, 7.519], [1.945, 5.799, 7.518], [-1.934, 5.803, 7.518], [-1.928, 9.676, 7.534], [-1.942, 1.931, 7.532], [-5.809, 7.734, 8.888], [-1.888, 7.733, 8.902], [-1.98, 3.872, 8.902], [-5.818, 3.878, 8.921], [1.953, 7.726, 8.913], [-0.03, 3.894, 10.222], [-3.846, 7.704, 10.212], [-3.906, 3.866, 10.302], [-7.739, 3.866, 10.3], [0.047, 7.729, 10.296], [-3.854, 9.606, 11.594], [-0.031, 1.989, 11.605], [-3.814, 5.821, 11.661], [-0.059, 5.784, 11.668], [0.009, 9.662, 11.663], [-5.806, 6.226, 13.214], [1.935, 5.382, 13.223], [-1.937, 2.493, 13.303], [-1.938, 9.095, 13.263], [-1.939, 5.837, 13.516], [-6.253, 3.813, 14.78], [2.482, 7.756, 14.833], [-2.044, 1.294, 17.449], [2.905, 6.1, 17.519], [-3.935, 7.081, 17.609], [-5.784, 3.321, 17.571], [-0.031, 5.237, 17.621], [0.868, 2.28, 17.738], [-2.894, 4.201, 17.64], [-1.054, 8.121, 17.774], [-4.401, 8.514, 20.474], [0.424, 3.665, 20.435], [-1.515, 9.478, 20.59], [-2.506, 2.703, 20.47], [-6.295, 4.6, 20.658], [2.374, 7.57, 20.223], [-3.458, 5.629, 20.343], [-0.434, 6.583, 20.443]]}, "structure_relaxed_in_r2scan": {"lattice_angstrom": [[3.869, 7.738, 0.0], [-7.738, 3.869, 0.0], [-1.139, -1.16, 40.542]], "species": ["Sn", "Sn", "Sn", "Sn", "Sn", "Sn", "Sn", "Sn", "Sn", "Sn", "Sn", "Sn", "Sn", "Sn", "Sn", "Sn", "Sn", "P", "P", "P", "P", "P", "Al", "Al", "Al", "Al", "Al", "P", "P", "P", "P", "P", "Al", "Al", "Al", "Al", "Al", "P", "P", "P", "P", "P", "Al", "Al", "Al", "Al", "Al", "P", "P", "P", "P", "P", "Al", "Al", "Al", "Al", "Al", "P", "P", "P", "P", "P", "Al", "Al", "Al", "Al", "Al", "P", "P", "P", "P", "P", "Al", "Al", "Al", "Al", "Al", "P", "P", "P", "P", "P", "Al", "Al", "Al", "Al", "Al", "P", "P", "P", "P", "P", "Al", "Al", "Al", "Al", "Al", "P", "P", "P", "P", "P", "Sn", "Sn", "Sn", "Sn", "Sn", "Sn", "Sn", "Sn", "Sn", "Sn", "Sn", "Sn", "Sn", "Sn", "Sn", "Sn", "Sn", "Sn", "Sn", "Sn", "Sn", "Sn", "Sn"], "cartesian_positions_angstrom": [[-4.828, 9.17, -16.915], [0.019, 4.44, -17.651], [-0.871, 7.36, -17.883], [-2.887, 3.376, -17.027], [-3.665, 6.327, -17.101], [0.546, 1.453, -17.242], [-1.98, 10.229, -17.014], [1.766, 8.159, -16.508], [-5.486, 5.672, -14.96], [-5.438, 3.012, -13.807], [1.701, 7.333, -13.72], [1.939, 4.408, -13.76], [-7.606, 3.842, -11.996], [-0.529, 7.84, -11.924], [-3.394, 3.855, -11.896], [-3.527, 7.799, -11.907], [-0.382, 3.933, -11.924], [-0.008, 1.942, -10.317], [-3.858, 5.819, -10.282], [0.013, 9.691, -10.215], [-3.858, 9.712, -10.229], [-0.072, 5.869, -10.26], [-5.812, 5.823, -8.945], [1.901, 5.812, -8.935], [-1.914, 1.88, -8.894], [-1.93, 9.732, -8.869], [-1.96, 5.819, -8.865], [1.922, 3.877, -7.559], [-1.937, 3.848, -7.543], [-5.804, 3.92, -7.521], [-1.942, 7.769, -7.521], [1.939, 7.711, -7.517], [-0.006, 7.74, -6.154], [-3.863, 3.871, -6.158], [-3.882, 7.744, -6.163], [0.003, 0.0, -6.15], [-0.005, 3.868, -6.165], [0.0, 9.673, -4.788], [-3.869, 5.804, -4.788], [-3.869, 9.673, -4.788], [0.0, 1.935, -4.788], [0.0, 5.804, -4.788], [1.935, 5.804, -3.42], [-1.935, 1.935, -3.42], [-1.935, 5.804, -3.42], [-1.935, 9.673, -3.42], [-5.804, 5.804, -3.42], [1.935, 7.738, -2.052], [-1.935, 3.869, -2.052], [-1.935, 7.738, -2.052], [-5.804, 3.869, -2.052], [1.935, 3.869, -2.052], [-3.869, 7.738, -0.684], [0.0, 0.0, -0.684], [0.0, 3.869, -0.684], [0.0, 7.738, -0.684], [-3.869, 3.869, -0.684], [-3.869, 9.673, 0.684], [0.0, 1.935, 0.684], [0.0, 5.804, 0.684], [-3.869, 1.935, 0.684], [-3.869, 5.804, 0.684], [-1.935, 5.804, 2.052], [-1.935, 9.673, 2.052], [-5.804, 5.804, 2.052], [1.935, 5.804, 2.052], [-1.935, 1.935, 2.052], [-1.935, 7.738, 3.42], [-5.804, 3.869, 3.42], [1.935, 3.869, 3.42], [1.935, 7.738, 3.42], [-1.935, 3.869, 3.42], [0.0, 3.869, 4.788], [0.0, 7.738, 4.788], [-3.869, 3.869, 4.788], [-3.869, 7.738, 4.788], [0.0, 0.0, 4.788], [0.004, 5.802, 6.158], [-3.867, 1.934, 6.159], [-3.871, 5.804, 6.158], [-3.856, 9.672, 6.158], [-0.007, 1.934, 6.158], [-5.811, 5.797, 7.526], [1.947, 5.802, 7.523], [-1.933, 5.802, 7.529], [-1.924, 9.666, 7.543], [-1.938, 1.937, 7.54], [-5.802, 7.734, 8.879], [-1.886, 7.727, 8.908], [-1.976, 3.874, 8.906], [-5.816, 3.868, 8.913], [1.959, 7.732, 8.904], [-0.017, 3.887, 10.229], [-3.849, 7.711, 10.227], [-3.91, 3.864, 10.312], [-7.736, 3.864, 10.306], [0.058, 7.733, 10.304], [-3.852, 9.612, 11.604], [-0.021, 1.982, 11.6], [-3.817, 5.82, 11.652], [-0.032, 5.781, 11.648], [0.015, 9.663, 11.664], [-5.803, 6.183, 13.23], [1.937, 5.363, 13.237], [-1.922, 2.458, 13.308], [-1.929, 9.112, 13.274], [-1.921, 5.819, 13.476], [-6.246, 3.787, 14.84], [2.474, 7.742, 14.863], [-2.148, 1.193, 17.418], [3.019, 5.963, 17.853], [-3.952, 6.932, 17.212], [-5.793, 3.433, 17.678], [0.027, 5.291, 17.41], [0.783, 2.374, 17.567], [-2.857, 4.152, 17.475], [-1.169, 8.126, 17.942], [-4.444, 8.576, 20.745], [0.561, 3.664, 20.317], [-1.462, 9.535, 20.763], [-2.622, 2.87, 20.324], [-6.312, 4.568, 20.855], [2.425, 7.825, 20.177], [-3.742, 5.788, 20.043], [-0.199, 6.552, 20.323]]}}], "notes_on_the_results": {"notes": ["in cells 1, 2 and 3 the two interfaces together are rich in the semiconductor's anions, as the search could choose among a face's endings and add atoms; a real contact with fewer to draw on could have another barrier", "the search could add or remove atoms at the chemical potentials given, as if from a reservoir, and the interface energy includes what that gained; had the two crystals been their only source, with pure elements left over, the same cells would give 1.08 J/m², or less if those elements reacted in turn"]}, "run_times": ["structure search with the learned potential PET-MAD, 3 runs (125 to 206 atoms): 540 to 983 s each on 16 vCPUs (AMD EPYC, Intel Xeon).", "r²SCAN relaxation in our DFT code, 3 runs (125 to 206 atoms): 138 to 538 s each on 16 vCPUs (AMD EPYC).", "r²SCAN single point in our DFT code (206 atoms): 307 s on 60 vCPUs (Intel Xeon).", "r²SCAN single point in our DFT code, 2 runs (125 to 149 atoms): 227 to 247 s each on 16 vCPUs (AMD EPYC)."]}